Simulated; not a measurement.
{"formula": "AgGaTeS", "space_group": "I2_12_12_1", "property": "infrared spectrum", "method": {"name": "r²SCAN+rVV10, from the harmonic vibrations at Γ and the Born charges, with the response to a field in r²SCAN", "program": "dft", "known_error": "In our tests of r²SCAN on 200 measured infrared and Raman lines of 41 crystals, half of the frequencies were within 1.6% and nine in ten within 7%, soft ones worst, but no intensity was compared with a measurement."}, "notes": ["By symmetry, the optical modes are 4A, seen in Raman spectra alone; and 5B1 + 6B2 + 6B3, seen in both Raman and infrared spectra.", "Only a few kinds of bond are examined in naming a mode's motion, so it may also stretch others.", "The lines are at their harmonic, transverse frequencies, and a negative one is imaginary. Stability away from Γ wasn't calculated. Intensities are areas, averaged over directions and for a mole of the formula as it's written. A relative one has the largest as 100, and is null where symmetry forbids the line. Brackets give the direction of the field that is absorbed. Only the main shares of the kinetic energy are given.", "The values leave out spin–orbit coupling.", "The remaining notes are on the crystal's structure and ground state.", "r²SCAN+rVV10 puts Cu's and Ag's filled d levels too high, so such a compound's gap is typically 0.6 to 1.1 eV too narrow, and can close."], "caution": "Some of these results are doubtful; see the notes after them.", "structure": {"cell": {"a": 5.803, "b": 6.272, "c": 11.094}, "sites": [["Ag", "4c", 0, 0.25, 0.0898], ["Ga", "4c", 0, 0.25, 0.6168], ["Te", "4a", 0.2521, 0, 0.25], ["S", "4b", 0.25, 0.5513, 0]], "relaxed_in": "r²SCAN+rVV10", "starting_structure": "a calculated one from the Open Quantum Materials Database"}, "values": {"infrared_active_lines": 17, "strongest_line_cm-1": 325, "its_intensity_km_per_mol": 237, "total_intensity_km_per_mol": 940, "highest_polar_longitudinal_frequency_cm-1": 350, "lines": [{"frequency_cm-1": -17, "symmetry": "B2 (∥ b)", "relative_intensity": 0, "raman_active": true, "kinetic_energy": "Ag 72%, Te 16%"}, {"frequency_cm-1": 36, "symmetry": "B3 (∥ a)", "relative_intensity": 0, "raman_active": true, "kinetic_energy": "Ag 71%"}, {"frequency_cm-1": 54, "symmetry": "B1 (∥ c)", "relative_intensity": 0, "raman_active": true, "kinetic_energy": "Ag 44%, Ga 28%, Te 24%"}, {"frequency_cm-1": 55, "symmetry": "A", "relative_intensity": null, "raman_active": true, "kinetic_energy": "Ag 80%"}, {"frequency_cm-1": 75, "symmetry": "B2 (∥ b)", "relative_intensity": 0, "raman_active": true, "kinetic_energy": "Te 43%, Ag 32%, Ga 25%"}, {"frequency_cm-1": 81, "symmetry": "B3 (∥ a)", "relative_intensity": 3, "raman_active": true, "kinetic_energy": "Ag 50%, Ga 38%"}, {"frequency_cm-1": 113, "symmetry": "B3 (∥ a)", "relative_intensity": 3, "raman_active": true, "kinetic_energy": "Ga 38%, Ag 31%, Te 24%"}, {"frequency_cm-1": 132, "symmetry": "A", "relative_intensity": null, "raman_active": true, "kinetic_energy": "Te 70%, Ag 19%"}, {"frequency_cm-1": 132, "symmetry": "B2 (∥ b)", "relative_intensity": 3, "raman_active": true, "kinetic_energy": "Te 61%, Ag 32%"}, {"frequency_cm-1": 134, "symmetry": "B1 (∥ c)", "relative_intensity": 11, "raman_active": true, "kinetic_energy": "Te 74%, Ag 23%"}, {"frequency_cm-1": 148, "symmetry": "B2 (∥ b)", "relative_intensity": 4, "raman_active": true, "kinetic_energy": "Ga 49%, Ag 31%, S 15%"}, {"frequency_cm-1": 187, "symmetry": "B1 (∥ c)", "relative_intensity": 26, "raman_active": true, "kinetic_energy": "Te 55%, Ga 37%"}, {"frequency_cm-1": 198, "symmetry": "A", "relative_intensity": null, "raman_active": true, "kinetic_energy": "Ga 71%, Te 15%"}, {"frequency_cm-1": 199, "symmetry": "B3 (∥ a)", "relative_intensity": 25, "raman_active": true, "kinetic_energy": "S 82%, Ag 16%"}, {"frequency_cm-1": 207, "symmetry": "B1 (∥ c)", "relative_intensity": 15, "raman_active": true, "kinetic_energy": "S 91%"}, {"frequency_cm-1": 219, "symmetry": "B2 (∥ b)", "relative_intensity": 39, "raman_active": true, "kinetic_energy": "Ga 64%, Te 36%"}, {"frequency_cm-1": 225, "symmetry": "B3 (∥ a)", "relative_intensity": 16, "raman_active": true, "kinetic_energy": "Ga 77%, Te 22%"}, {"frequency_cm-1": 296, "symmetry": "A", "relative_intensity": null, "raman_active": true, "kinetic_energy": "S 87%", "motion": "stretches Ga–S"}, {"frequency_cm-1": 304, "symmetry": "B2 (∥ b)", "relative_intensity": 73, "raman_active": true, "kinetic_energy": "S 67%, Ga 31%", "motion": "stretches Ga–S"}, {"frequency_cm-1": 325, "symmetry": "B3 (∥ a)", "relative_intensity": 100, "raman_active": true, "kinetic_energy": "S 79%, Ga 21%", "motion": "stretches Ga–S"}, {"frequency_cm-1": 330, "symmetry": "B1 (∥ c)", "relative_intensity": 79, "raman_active": true, "kinetic_energy": "S 88%", "motion": "stretches Ga–S"}]}, "ground_state": {"method": "r²SCAN+rVV10", "program": "dft", "energy_above_hull_meV_per_atom": 34, "magnetic_order": "none"}, "notes_on_the_results": {"notes": ["The Born charges, as means over directions and each element's atoms, are 1.13 for Ag, 2.71 for Ga, −1.52 for Te and −2.32 for S. A line's dipole needn't follow from the mean Born charges, since their principal values run from −2.22 to −1.18 for Te and from −3.25 to −1.54 for S.", "The lowest vibration at Γ, at 17i cm⁻¹, is too near zero to tell whether the crystal would distort."]}, "run_times": {"this_property": ["r²SCAN+rVV10 finite-difference Γ-point phonons with their ground state, 2 runs (8 atoms): 68 s (128 k-points) and 2.9 min (432 k-points) on 16 vCPUs (AMD EPYC).", "r²SCAN DFPT permittivity and Born charges with their ground state (8 atoms, 128 k-points, 432-point k-mesh for the density and further k-points of its own for the field's response): 66 s on 16 vCPUs (AMD EPYC).", "Together these used 83 vCPU-minutes."]}}